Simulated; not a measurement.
{"formula": "RbAuO2", "space_group": "Cmcm", "property": "Mössbauer parameters", "of": {"nucleus": "197Au"}, "method": {"name": "r²SCAN", "program": "dft", "known_error": "Those of linear gold(I) were 11 to 38% too small, and those of square-planar gold(III) up to 1.9 mm/s off, most of all where the measured one is near zero."}, "notes": ["Spin–orbit coupling is left out, which can move the gradients at and beside Au. In our tests it moved some heavy elements' by next to nothing, and Bi's in Bi₂Se₃ by over half.", "The remaining notes are on the crystal's structure and ground state.", "In our tests on compounds of Rh, Ir, Pd, Pt or Au with oxygen or a halogen, the gap in r²SCAN was typically 30 to 50% narrower than HSE06's, which may itself be too wide."], "values": {"sites": {"Au": {"isomer_shift_mm_per_s": null, "quadrupole_splitting_mm_per_s": -1.51, "Vzz_1e21_V_per_m2": -13.4, "asymmetry": 0.62, "Vzz_axis": "along c"}}}, "structure": {"cell": {"a": 4.674, "b": 12.279, "c": 6.034}, "sites": [["Rb", "4c", 0, 0.2, 0.25], ["Au", "4c", 0, 0.4975, 0.25], ["O", "8f", 0, 0.3921, -0.0048]], "relaxed_in": "r²SCAN", "starting_structure": "a measured one from the Crystallography Open Database"}, "ground_state": {"method": "r²SCAN", "program": "dft", "energy_above_hull_meV_per_atom": 0, "magnetic_order": "none"}, "notes_on_the_results": {"notes": ["The parameters are for atoms at rest. Velocities are for the γ ray of 77.3 keV. The splitting has the sign of eQVzz, for the ground level's tabulated quadrupole moment Q of +547 mb (Stone, IAEA, INDC(NDS)-0833, 2021).", "At Au the isomer shift comes out as +2.23 mm/s.", "By Löwdin's projections in the DFT code, Au's d orbitals hold 9.00 electrons, and dxy + dx²−y² − (dxz + dyz)/2 − dz² is +0.39, with z along the axis of Vzz. These counts move charge from anions to cations, so they compare only between sites with like neighbours, and to about 0.03 electron. A positive imbalance makes Vzz more positive, but uneven p orbitals, which aren't counted, often outweigh it.", "The isomer shift is against a source in Pt, from the density at the nucleus by a straight line that is fitted to the measured shifts of 12 sites. It misses those by nearly a fifth of their range, so the shift isn't given as a value."]}, "run_times": {"this_property": ["r²SCAN single point with electric field gradients (8 atoms, 216 k-points): 10 s on 4 vCPUs (Intel Xeon).", "r²SCAN single point (8 atoms, 216 k-points): 7 s on 4 vCPUs (AMD EPYC).", "Together these used 68 vCPU-seconds."]}}